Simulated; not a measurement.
{"formula": "Na2CuMnI6", "space_group": "R3", "property": "relaxed structure and formation energy", "method": {"name": "r²SCAN+U+rVV10 (U = 1.7 eV on Mn)", "program": "dft", "known_error": "On oxides and halides with a U in our tests, it missed measured formation enthalpies by 0.03 eV per atom and volumes by 2% on average. Its competing phases and elements may have used any of our builds. Put on one zero, their energies agreed within 0.13 meV per atom in nine of ten, but about one magnetic run in fifty ended in another state."}, "notes": ["A learned potential took the relaxation's first steps, and DFT finished it. No distortion of lower symmetry was looked for, except any that an order of spins or orbitals brings, so the crystal may be unstable against one.", "The values with spin–orbit coupling rest on a further run, with no atom moved and the spins started along c. All the others leave it out.", "The hull is built from a list of measured and predicted phases of these elements, in the same method. Most of those were relaxed by a learned potential and then loosely by DFT, which in a few left the potential's cell as it was.", "The energies of the metals with a U, and of O₂, F₂ and Cl₂, each have a shift that is fitted to measured formation enthalpies.", "The states at the Fermi level are averaged over about 0.1 eV.", "A label such as Na1 counts that element's sites, in the structure's order.", "The formation energy is relative to bcc Na, fcc Cu, Mn's fitted energy and solid I₂.", "Our list of phases has no other structure of this formula, so none was compared.", "r²SCAN binds monovalent Cu in halides too weakly against divalent Cu and the metal, by 0.3 to 0.5 eV for each Cu atom in our tests against measurement. So it makes the real CuCl, CuBr and CuI unstable, and halides with less Cu too stable.", "r²SCAN+U+rVV10 can choose the wrong magnetic order, or give one to a crystal that really has none."], "caution": "Some of these results are doubtful; see the notes after them.", "structure": {"cell": {"a": 7.529, "c": 21.032}, "sites": [["Na", "3a", 0, 0, 0], ["Na", "3a", 0, 0, 0.482], ["Cu", "3a", 0, 0, 0.2142], ["Mn", "3a", 0, 0, 0.7974], ["I", "9b", 0.0168, 0.3731, 0.5561], ["I", "9b", 0.0423, 0.7, 0.3921]], "relaxed_in": "r²SCAN+U+rVV10 (U = 1.7 eV on Mn)", "before_relaxation": {"source": "a calculated one from the Alexandria database", "space_group": "R3", "cell": {"a": 7.653, "c": 21.589}, "sites": [["Na", "3a", 0, 0, 0], ["Na", "3a", 0, 0, 0.4816], ["Cu", "3a", 0, 0, 0.2089], ["Mn", "3a", 0, 0, 0.7951], ["I", "9b", 0.0217, 0.388, 0.5494], ["I", "9b", 0.0542, 0.7035, 0.3925]]}}, "values": {"formation_energy_eV_per_atom": -0.792, "energy_above_hull_meV_per_atom": 102, "band_gap_eV": 0.0, "states_at_fermi_level_per_eV_per_atom": 0.54, "unenhanced_sommerfeld_coefficient_mJ_per_K2_per_mol_of_atoms": 1.27, "density_g_per_cm3": 4.47, "volume_Å3_per_atom": 34.42, "magnetic_order": "ferromagnetic", "kind_of_order_is_decided_in_this_method": true, "net_moment_μB_per_formula_unit": 4.0, "formation_energy_with_spin_orbit_eV_per_atom": -0.785, "band_gap_with_spin_orbit_eV": 0.0, "states_at_fermi_level_with_spin_orbit_per_eV_per_atom": 0.66, "dimensions_of_bonding": 3, "is_polar": true, "nearest_neighbours_Å": {"Cu–I": 2.51, "Mn–I": 2.78, "Na–I": 3.06}, "neighbours": {"Na1": "6 I (3 at 3.06 and 3 at 3.27 Å) [NaI₆ octahedron, angles 75 to 105°]", "Na2": "6 I (3 at 3.08 and 3 at 3.16 Å) [NaI₆ octahedron, angles 83 to 98°]", "Cu": "3 I at 2.51 Å [CuI₃ trigonal plane]", "Mn": "6 I (3 at 2.78 and 3 at 3.01 Å) [MnI₆ octahedron, angles 83 to 93°]", "I1": "1 Cu at 2.51 Å, 1 Mn at 3.01 Å and 2 Na at 3.16 and 3.27 Å", "I2": "1 Mn at 2.78 Å and 2 Na at 3.06 and 3.08 Å"}, "lowest_mixture_of_other_formulas": [{"formula": "NaI", "space_group": "Fm-3m", "share_of_atoms": 0.4, "formation_energy_eV_per_atom": -1.472, "structure_is_from": "the Materials Project"}, {"formula": "MnI2", "space_group": "P-3m1", "share_of_atoms": 0.3, "formation_energy_eV_per_atom": -0.848, "structure_is_from": "the Materials Project"}, {"formula": "Cu3I4", "space_group": "P-43m", "share_of_atoms": 0.233, "formation_energy_eV_per_atom": -0.217, "structure_is_from": "OQMD"}, {"formula": "I2", "share_of_atoms": 0.067}], "energy_above_that_mixture_meV_per_atom": 102}, "notes_on_the_results": {"notes": ["Through its 6 I, Na1 shares a face with 1 Mn, and corners with 6 Na (Na–I–Na 121 to 130°), 3 Cu and 3 Mn. Through its 6 I, Na2 shares edges with 3 Mn, and corners with 6 Na (Na–I–Na 121 to 130°) and 3 Cu. Through its 3 I, Cu shares corners with 6 Na and 3 Mn. Through its 6 I, Mn shares a face with 1 Na, edges with 3 Na, and corners with 3 Na and 3 Cu.", "The Mn ions lie on a symmetry axis and, by a rough count from the net moment, may have their d level partly filled. Uniform strains that split it led to no clearly lower state, but no run started from a Jahn–Teller distortion that alternates from ion to ion. So r²SCAN+U+rVV10 could have missed a gap that needs such a distortion, or an order of the orbitals or charges.", "Occupations of the d shells' natural orbitals, out of 1 for each spin, with U = 1.7 eV on Mn: Mn, majority 1.00 × 3, 0.96 × 2 and minority 0.13 × 2, 0.03 × 3.", "The electrons with a U may settle in several states, and this is the lowest that a search found in this cell.", "The crystal comes out as a metal with its U, which suits insulators: a U favours moments, and an order of charges or orbitals that would open a gap can be missed."]}, "run_times": {"relaxation_and_ground_state": ["The learned potential PET-OMat, first guess at the structure, which DFT may not use (10 atoms): 8 s on 4 vCPUs (AMD EPYC).", "r²SCAN+U+rVV10 single point, 7 runs (10 atoms, spin-polarised): from 13 s to 34 s (both of those: 3×3×3 k-mesh) on 4 vCPUs (Intel Xeon), summing to 2.7 min.", "r²SCAN+U+rVV10 single point, 13 runs (spin-polarised): from 15 s (10 atoms, 50 k-points, light settings) to 99 s (20 atoms, 196 k-points) on 16 vCPUs, summing to 6.7 min.", "r²SCAN+U+rVV10 search for the lowest filling of the orbitals, 2 runs (10 atoms, 2×2×2 k-mesh, spin-polarised, light settings): 56 to 61 s each on 4 vCPUs (Intel Xeon).", "r²SCAN+U+rVV10 relaxation (10 atoms, 5×5×5 k-mesh, spin-polarised, 7 steps): 85 s on 16 vCPUs (Intel Xeon).", "r²SCAN+U+rVV10 single point with band energies, 2 runs (10 atoms, 392 k-points, spin-polarised): 72 s (bands at 32 k-points) and 87 s (bands at 145 k-points) on 16 vCPUs (Intel Xeon).", "r²SCAN+U+rVV10 single point with density of states (10 atoms, 4×4×4 k-mesh, 8×8×8 k-mesh for the density of states, spin-polarised): 24 s on 16 vCPUs (Intel Xeon).", "r²SCAN+U+rVV10+SOC single point with density of states (10 atoms, 4×4×4 k-mesh, 8×8×8 k-mesh for the density of states): 1.7 min on 16 vCPUs (Intel Xeon).", "Together these used 3.7 vCPU-hours."]}}